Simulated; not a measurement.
{"formula": "LiAg3Br4", "space_group": "I-42m", "property": "electric field gradients and quadrupole couplings", "method": {"name": "r²SCAN+rVV10", "program": "dft", "known_error": "In our tests on 74 crystals, 83 quadrupole couplings of various elements lay typically 10% from the measured ones, and within 25% four times in five, though small ones can be far off."}, "notes": ["The gradients are for atoms at rest. Vzz is the tensor's principal value of largest size. A coupling is the size of eQVzz/h, for the isotope's tabulated quadrupole moment Q (Stone, IAEA, INDC(NDS)-0833, 2021). A site's number counts its element's sites in the structure's order.", "The remaining notes are on the crystal's structure and ground state.", "r²SCAN+rVV10 puts Cu's and Ag's filled d levels too high, so such a compound's gap is typically 1 to 2 eV too narrow, and can close."], "values": {"sites": {"Li": {"Vzz_1e21_V_per_m2": 0.0}, "Ag1": {"Vzz_1e21_V_per_m2": 2.1, "asymmetry": 0.0}, "Ag2": {"Vzz_1e21_V_per_m2": -0.63, "asymmetry": 0.0}, "Br": {"Vzz_1e21_V_per_m2": -5.6, "asymmetry": 0.0, "Vzz_axis": "towards a neighbouring Li", "isotope": "79Br", "quadrupole_coupling_size_MHz": 41.8, "highest_NQR_line_MHz": 20.9}}}, "structure": {"cell": {"a": 6.112, "c": 12.062}, "sites": [["Li", "2a", 0, 0, 0], ["Ag", "2b", 0, 0, 0.5], ["Ag", "4d", 0, 0.5, 0.25], ["Br", "8i", 0.2367, 0.2367, 0.1187]], "relaxed_in": "r²SCAN+rVV10", "starting_structure": "a calculated one from the Alexandria database"}, "ground_state": {"method": "r²SCAN+rVV10", "program": "dft", "energy_above_hull_meV_per_atom": 62, "magnetic_order": "none"}, "notes_on_the_results": {"notes": ["Among the atoms of Br, Vzz lies along 4 different directions.", "By Löwdin's projections, Br's p orbital along the axis of Vzz holds 1.90 electrons, and the two across it 1.86 each on average. These counts move charge from anions to cations, so they compare only between sites with like neighbours, and to about 0.03 electron. In our tests an imbalance of under 0.2 electron followed the gradient poorly.", "At Li, Vzz is under 0.005 in size, and is counted as zero."]}, "run_times": {"this_property": ["r²SCAN+rVV10 single point with electric field gradients (8 atoms, 200 k-points): 24 s on 4 vCPUs (Intel Xeon).", "r²SCAN+rVV10 single point (8 atoms, 200 k-points): 28 s on 4 vCPUs (Intel Xeon).", "Together these used 3.5 vCPU-minutes."]}}